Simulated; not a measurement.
{"formula": "Na2BiCrSe4", "space_group": "P2/m", "property": "Bader charges", "method": {"name": "r²SCAN, with Bader's analysis of the density", "program": "our DFT code", "known_error": "In our tests on over 100 crystals, our DFT code's and VASP's mean charges of an element differed by 0.01 e in the median, and by about 0.3 e at most, in perchlorates, where our DFT code's match a calculation with all the electrons."}, "notes": ["A Bader charge is not an oxidation state: in a salt it's usually smaller, and in an alloy it also counts how the atoms share the space.", "Our own script averages the atoms' charges, and gives any maximum of the density on a bond between two like atoms of a non-metal or metalloid to those atoms.", "The values leave out spin–orbit coupling.", "The remaining notes are on the crystal's structure and ground state.", "r²SCAN can choose the wrong magnetic order, or give one to a crystal that really has none."], "caution": "The crystal's structure or ground state is in some doubt; see the notes after the results.", "structure": {"cell": {"a": 6.977, "b": 3.979, "c": 7.299, "beta": 108.29}, "sites": [["Na", "1a", 0, 0, 0], ["Na", "1e", 0.5, 0.5, 0], ["Bi", "1f", 0, 0.5, 0.5], ["Cr", "1g", 0.5, 0, 0.5], ["Se", "2m", 0.2742, 0, 0.7277], ["Se", "2n", 0.2913, 0.5, 0.2904]], "relaxed_in": "r²SCAN", "starting_structure": "a calculated one from the Alexandria database"}, "values": {"mean_charges_e": {"Na": 0.86, "Bi": 1.18, "Cr": 1.31, "Se": -1.05}, "mean_basin_volumes_Å3": {"Na": 9.9, "Bi": 22.7, "Cr": 11.7, "Se": 34.6}}, "ground_state": {"method": "r²SCAN", "program": "our DFT code", "energy_above_hull_meV_per_atom": 64, "magnetic_order": "antiferromagnetic", "kind_of_order_is_decided_in_this_method": false}, "notes_on_the_results": {"notes": ["The remaining notes are on the crystal's structure and ground state.", "The magnetic order is undecided, since the lowest states are too close to rank with confidence.", "The gap depends on the order: in r²SCAN and on the same k-points, another state, with a net moment of 3.0 μB per formula unit, has a gap that is 0.32 eV narrower.", "Without a U, the gap in r²SCAN of a compound with moments on an open d shell can be several times too narrow."]}, "run_times": {"this_property": ["Our DFT code, r²SCAN single point with Bader charges (16 atoms, 112 k-points, spin-polarised): 59 s on 16 vCPUs (Intel Xeon)."]}}